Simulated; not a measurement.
{"formula": "Cu2GeSe3", "space_group": "Imm2", "property": "dilute substitutional solute", "of": {"solute": "B", "on_the_site_of": "Se"}, "method": {"name": "r²SCAN supercell, relaxed in a fixed cell and corrected for its strain", "program": "dft", "known_error": "In pure non-magnetic metals, plain r²SCAN missed 22 measured heats of solution by 0.13 eV on average and up to 0.5, 32 changes of volume by 0.6 Å³ and up to 3.8, with transition metals' the worst, and 18 bindings with a vacancy by 0.07 eV and up to 0.2, and all three heats at saturation were 0.3 to 0.7 eV too high; no compound was checked."}, "notes": ["One atom of B took the place of one of Se in a supercell of 48 atoms that repeats every 9.7 Å, and the atoms were relaxed in the fixed cell. Each of two unlike sites was calculated.", "An element's sites are numbered in the order in which the structure lists them.", "The remaining notes are on the crystal's structure and ground state.", "r²SCAN puts Cu's and Ag's filled d levels too high, so such a compound's gap is typically 0.6 to 1.1 eV too narrow, and can close."], "structure": {"cell": {"a": 3.986, "b": 11.727, "c": 5.537}, "sites": [["Cu", "4d", 0, 0.3327, 0], ["Ge", "2a", 0, 0, 0.0293], ["Se", "2b", 0, 0.5, 0.255], ["Se", "4d", 0, 0.1699, 0.2629]], "relaxed_in": "r²SCAN", "starting_structure": "a calculated one from the Materials Project"}, "values": {"replaces": "Se", "site": ["Se", "2b", 0, 0.5, 0.255], "heat_of_solution_from_its_element_eV": 1.9, "chemical_potential_of_the_replaced_atom_for_that_heat_from_its_element_eV": -0.48, "heat_of_solution_at_saturation_eV": 1.99, "change_of_volume_Å3_per_solute_atom": -22.8}, "ground_state": {"method": "r²SCAN", "program": "dft", "energy_above_hull_meV_per_atom": 12, "magnetic_order": "none"}, "notes_on_the_results": {"notes": ["Its heat of solution on Se1 is 1.90 eV, counted from α-rhombohedral B (space group R-3m). That is for the growth of the host that favours the solute most, with a chemical potential, counted from the element at 0 K, of −0.48 eV for Se, in equilibrium with elemental Ge and solid GeSe₂ from the Materials Project. The heat would be 2.62 eV on Se2. At saturation the heat on Se1 is 1.99 eV, with chemical potentials, counted from the elements at 0 K, of −0.09 eV for B and −0.48 eV for Se, in equilibrium with elemental Ge, solid GeSe₂ from the Materials Project and solid B₇Se₃ from our own calculations. That heat depends on how stable solid B₇Se₃ really is, for which only a predicted structure was used. The higher the heat at saturation, the less dissolves there. The other elements' sites weren't calculated, and may be cheaper.", "With the B on Se1, relaxing moves the nearest atoms: 2 Cu by 0.56 Å inwards; 2 Ge by 0.29 Å inwards. The B ends 0.21 Å off the site, and as nearest neighbours has 2 Cu at 2.01 Å and 2 Ge at 2.09 Å. By the cell's stress and the host's bulk modulus, each atom of B would shrink the crystal by 22.8 Å³, or 105% of a mean atom's volume. For the fixed cell's strain, 0.07 eV has been taken off its energy there. For a large misfit, larger cells changed the heats by up to 0.2 eV in our three tests, and may change them by more. This state has no moments, and no run started with one on the solute.", "On Se2 the B would change the volume by −20.8 Å³, and has 3 Cu at 1.97 Å and 1 Ge at 2.01 Å.", "No site between the atoms was calculated. Each cell was relaxed again after the B had been pushed 0.3 Å off its place, so that no symmetry could hold it. That gained no more than 0.02 eV. A lower form may still have been missed. Zero-point motion and the entropy of vibrations are left out."]}, "run_times": {"this_property": ["Choice of a supercell: 2 s on 16 vCPUs (Intel Xeon).", "r²SCAN single point (6 atoms, 1,152 k-points): 34 s on 16 vCPUs (AMD EPYC).", "r²SCAN single point, 6 runs: from 32 s (6 atoms, 1,152 k-points) to 3.4 min (48 atoms, 144 k-points) on 16 vCPUs (AMD EPYC), summing to 8.9 min.", "r²SCAN relaxation in a fixed cell, 6 runs (48 atoms, 16 k-points): from 38 s (5 steps) to 72 s (6 steps) on 16 vCPUs (AMD EPYC), summing to 6.0 min.", "Together these used 4.1 vCPU-hours.", "Its runs, timed or not, include those on the perfect crystal, but not any shared ones behind its elements' energies and its competing phases."]}}